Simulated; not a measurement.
{"formula": "Ca5Pd2Au2", "space_group": "Cmce", "property": "relaxed structure and formation energy", "method": {"name": "r²SCAN", "program": "dft", "known_error": "On alloys and other crystals with few anions or none in our tests, it missed measured formation enthalpies by 0.05 eV per atom and volumes by 1.5% on average. Its competing phases and elements may have used any of our builds. Put on one zero, their energies agreed within 0.13 meV per atom in nine of ten, but about one magnetic run in fifty ended in another state."}, "notes": ["A learned potential took the relaxation's first steps, and DFT finished it. No distortion of lower symmetry was looked for, except any that an order of spins or orbitals brings, so the crystal may be unstable against one.", "The values with spin–orbit coupling rest on a further run, with no atom moved. All the others leave it out.", "The hull is built from a list of measured and predicted phases of these elements, in the same method. Most of those were relaxed by a learned potential and then loosely by DFT, which in a few left the potential's cell as it was.", "In our tests the cohesive energies of 22 transition metals missed by 0.4 eV per atom on average, and a compound carries its elements' errors in proportion.", "The states at the Fermi level are averaged over about 0.1 eV.", "A label such as Ca1 counts that element's sites, in the structure's order.", "The formation energy is relative to fcc Ca, fcc Pd (ferromagnetic in r²SCAN, unlike the real metal; the moments lower that metal by about 10 meV per Pd atom) and fcc Au.", "Our list of phases has no other structure of this formula, so none was compared."], "structure": {"cell": {"a": 15.21, "b": 7.751, "c": 7.779}, "sites": [["Ca", "4a", 0, 0, 0], ["Ca", "16g", 0.1347, 0.1707, 0.3336], ["Pd", "8f", 0, 0.1241, 0.6248], ["Au", "8d", 0.2023, 0, 0]], "relaxed_in": "r²SCAN", "before_relaxation": {"source": "a calculated one from the Alexandria database", "space_group": "Cmce", "cell": {"a": 15.362, "b": 7.796, "c": 7.816}, "sites": [["Ca", "4a", 0, 0, 0], ["Ca", "16g", 0.1341, 0.1704, 0.3337], ["Pd", "8f", 0, 0.1254, 0.6258], ["Au", "8d", 0.2024, 0, 0]]}}, "values": {"formation_energy_eV_per_atom": -0.704, "energy_above_hull_meV_per_atom": 25, "cohesive_energy_eV_per_atom": 3.53, "band_gap_eV": 0.0, "states_at_fermi_level_per_eV_per_atom": 0.54, "unenhanced_sommerfeld_coefficient_mJ_per_K2_per_mol_of_atoms": 1.27, "density_g_per_cm3": 5.85, "volume_Å3_per_atom": 25.47, "magnetic_order": "none", "formation_energy_with_spin_orbit_eV_per_atom": -0.703, "band_gap_with_spin_orbit_eV": 0.0, "states_at_fermi_level_with_spin_orbit_per_eV_per_atom": 0.49, "dimensions_of_bonding": 3, "is_polar": false, "nearest_neighbours_Å": {"Pd–Pd": 2.73, "Ca–Au": 3.04, "Ca–Pd": 3.06}, "neighbours": {"Ca1": "4 Pd at 3.07 Å, 2 Au at 3.08 Å and 8 Ca (4 at 3.52 and 4 at 3.56 Å)", "Ca2": "3 Au (1 at 3.04 and 2 at 3.09 Å), 3 Pd (1 at 3.06, 1 at 3.08 and 1 at 3.09 Å) and 4 Ca at 3.52 to 3.74 Å", "Pd": "1 Pd at 2.73 Å and 8 Ca at 3.06 to 3.09 Å", "Au": "7 Ca (2 at 3.04, 1 at 3.08 and 4 at 3.09 Å)"}, "lowest_mixture_of_other_formulas": [{"formula": "Ca2PdAu", "space_group": "P2_1/m", "share_of_atoms": 0.444, "formation_energy_eV_per_atom": -0.785, "structure_is_from": "Alexandria"}, {"formula": "Ca3Au2", "space_group": "R-3", "share_of_atoms": 0.278, "formation_energy_eV_per_atom": -0.747, "structure_is_by_analogy": true}, {"formula": "Ca3Pd2", "space_group": "R-3", "share_of_atoms": 0.278, "formation_energy_eV_per_atom": -0.621, "structure_is_from": "the Materials Project"}], "energy_above_that_mixture_meV_per_atom": 25}, "notes_on_the_results": {"notes": ["The relaxed crystal is itself among the listed phases, one from Alexandria.", "No lower state came from starting with parallel spins."]}, "run_times": {"relaxation_and_ground_state": ["The learned potential PET-MAD, first guess at the structure, which DFT may not use (18 atoms): 18 s on 4 vCPUs (AMD EPYC).", "r²SCAN single point, 2 runs (18 atoms): 26 s (3×3×3 k-mesh, spin-polarised) and 37 s (90 k-points, light settings) on 4 vCPUs (Intel Xeon).", "r²SCAN single point, 3 runs (18 atoms): from 13 s (90 k-points, spin-polarised, light settings) to 22 s (200 k-points) on 16 vCPUs (Intel Xeon), summing to 54 s.", "r²SCAN relaxation (18 atoms, 90 k-points, 4 steps): 36 s on 16 vCPUs (Intel Xeon).", "r²SCAN single point with band energies (18 atoms, 96 k-points, bands at 122 k-points): 81 s on 16 vCPUs (Intel Xeon).", "r²SCAN single point with density of states (18 atoms, 48 k-points, 384-point k-mesh for the density of states): 29 s on 16 vCPUs (Intel Xeon).", "r²SCAN+SOC single point with density of states (18 atoms, 48 k-points, 384-point k-mesh for the density of states): 1.9 min on 16 vCPUs (Intel Xeon).", "Together these used 88 vCPU-minutes."]}}